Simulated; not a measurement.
{"title": "Selective deposition: Ru(chd)(CO)₃ [tricarbonyl(1,3-cyclohexadiene)ruthenium] on a layer of the inhibitor SiMe₃(NMe₂) [(dimethylamino)trimethylsilane] on amorphous SiO₂ with 4.1 OH per nm²", "layer": {"each_molecule_binds_by": "SiMe₃(NMe₂) + H* → SiC₃H₉* + C₂H₇N", "molecules_in_the_full_cell": 4, "molecules_per_nm2": 2.8, "note": "The layer is taken as given here, whether or not it would form and last at a process's temperature."}, "notation": "A star marks what is bound to the surface, and an inhibitor's group is written as its formula in square brackets.", "series": [{"series": "Selective deposition: Ru(chd)(CO)₃ [tricarbonyl(1,3-cyclohexadiene)ruthenium] on a layer of SiMe₃(NMe₂) [(dimethylamino)trimethylsilane] on each surface", "what_changes": "the surface"}, {"series": "Selective deposition: each precursor on a layer of SiMe₃(NMe₂) [(dimethylamino)trimethylsilane] on amorphous SiO₂ with 4.1 OH per nm²", "what_changes": "the precursor"}, {"series": "Selective deposition: Ru(chd)(CO)₃ [tricarbonyl(1,3-cyclohexadiene)ruthenium] on a layer of each inhibitor on amorphous SiO₂ with 4.1 OH per nm²", "what_changes": "the inhibitor"}], "method": {"slab": "The slab was cut from a glass that the learned potential PET-MAD-S 1.6 quenched from the melt, and that r²SCAN+rVV10 relaxed to zero stress. Its lower part is held, and the cut bonds there are capped with H or OH. That potential chose which silanols to condense, and annealed the top, and r²SCAN+rVV10 then chose among several forms. Learned potentials proposed the layer's packing. For this record DFT relaxed all but the 34 held atoms of the slab's 149 (Si₃₃C₁₂H₄₄O₆₀), in a periodic cell of 12.05 by 12.04 Å at 91° (1.45 nm²) that is 30 Å high. Those atoms and that height are the full layer's.", "dft": "Plane-wave PAW DFT, with a cutoff of 540 eV (around which the plane waves fade out), the Γ point alone, Gaussian smearing of 0.01 eV and a dipole correction. Each gas is one molecule in a box, at the same cutoff. Structures were converged on r²SCAN+rVV10's own forces, to 0.05 eV/Å, or at worst 0.1, unless a doubt says otherwise, by our optimiser, in which a learned potential only chooses the next point. Each energy is then a single point with a search for lower electronic states, magnetic ones included. The values in HSE06-D3(BJ), optB88-vdW, rev-vdW-DF2 and ωB97M-V are such single points on r²SCAN+rVV10's structures, and not those methods' own minima or saddles.", "search": "The structures were proposed by the potential PET-MAD (PET-MAD-S 1.6, learned from r²SCAN without spin), with D3(BJ) added. For binding, the whole precursor was dropped on the layer from up to 32 starts, and the lowest were briefly annealed with the layer. A reaction's own start counts as bound too, unless the potential's way in to it has a hump that would hinder it. A lower start behind such a hump is noted, or listed as a reaction if it binds by over 1.8 eV. Each search's energies count from the lowest, in DFT, of a few forms of the layer alone, among them any lower one that it had itself made. These reactions were searched, unless a note says otherwise: the sort that is fastest on the clean face and up to two others, at the roomiest places that the layer leaves, and the likeliest of a few sorts of attack on the inhibitor. For each, the precursor was lowered into the layer from up to 32 starts, held with its bonds half made, and annealed. The lowest structures were climbed to saddles, or scanned along those bonds. Where the top was low, the precursor was also drawn back out by stages, to look for a higher point on its way in. DFT then converged the best path's top and its products, but didn't follow the path between them. A saddle has a negative curvature in DFT along the reacting bonds, and may have soft unstable motions besides. Where none was reached, the top is a structure that springs held, without the springs' energy, which can lie above or below the true saddle. Where the way in has a top too, the values are for the one whose free energy at 500 K is estimated to be higher, and each rate takes whichever is higher by its own method and temperature. A second learned potential also annealed some of the best structures, and its structure is used where DFT found that clearly lower. A lower pose or path, or another reaction altogether, may exist.", "states": "All of these are r²SCAN+rVV10's, unless a key names another method. An atom's number is its place in the cell, and a bonded neighbour is any atom within about 1.3 times the sum of the covalent radii, which at a saddle can be a mere contact. Energies count from the surface before the step, with any arriving gas far away. A slab's gap and edges are those of the whole thin slab at its k-points, surface states and underside included, so they aren't the material's own. The dipole is the whole cell's, and is positive where its positive end is on top. The room above a site is the mean distance to the inhibitors' nearest heavy atom from points 1.5, 3 and 4.5 Å above it, each counted up to 6 Å. Positions are those of the precursor and the atoms that hold it, with the vacuum along +z.", "rates": "Rates are by transition-state theory, from each named method's energies on r²SCAN+rVV10's structures, with a value for each temperature. The spread is the range of the methods' logarithms. rev-vdW-DF2 and optB88-vdW are close kin, so their agreement shows little. Gases are ideal, with their translation, rigid rotation, symmetry number and spin. Estimated vibrations come from a rule of ours, which turns a gas's rigid motions into soft vibrations and is fitted to calculated ones, so their prefactors are only typical ones. On 919 calculated states, most of them outside that fit, it misses the free energy's thermal part by 12% on average (about 13-fold in a rate at 280 °C), and by far more with bulky ligands, so it's shifted to match a like calculated state where there is one. For a bulky precursor that is bonded or reacting on an insulator's layer, that shift instead comes from fits of ours to how tightly its structure is held, made on about 4,000 calculated states. With each face left out in turn, they miss those states' thermal part by 5% on average (about threefold in a rate at 250 °C). They're less sure in the most crowded states, and at a top that is no saddle. Every site is taken to cover 0.2 nm², to match the calculated one, to ignore its neighbours and to trap each molecule that strikes it while it's empty. Desorption follows from that by detailed balance. “At once” marks a constant over kT/h, about 10¹³ s⁻¹, where this theory fails and no spread is given. A reaction's rate is how fast an unreacted site is converted for good, if that were its only reaction. A product can fall back until its by-product leaves, or until a further step uses it up, which is assumed to take a second. Only the time that a site spends unreacted is counted, so a rate can exceed that step's. The rate includes the wait for a molecule, so it can't exceed the collisions, and methods that all reach that limit may still differ on the barrier. Tunnelling, other conformers and a weakly bound molecule's free gliding are left out, so the spread isn't the whole error. These are single steps on an ideal face, and not rates of growth."}, "known_errors": ["This method's transition states missed our check against measurements: r²SCAN+rVV10 put 18 of 19, mostly of small molecules on silicon and metals, lower against the gas than experiments do, and was off by 0.38 eV on average (76% of their mean size, or 3.7 decades in a rate at 250 °C), and rev-vdW-DF2 by 0.30 eV (59%). A second check judged r²SCAN+rVV10's mean errors by pass marks that we fixed beforehand. Its measurements are mostly of small molecules, and its desorptions mostly of weakly bound ones, near 200 K. The 55 free-energy barriers to desorption from metals were 22% off, mostly too high, which passes, but is no better than guessing one value for all (rev-vdW-DF2 was 30% off, mostly too low, and misses). Without Au and Ag r²SCAN+rVV10's error is 32%, which would miss. The 31 on bare oxides and graphite were 18% off, which passes (rev-vdW-DF2 was 29% off, and misses). The 20 prefactors of desorption were 1.5 decades off, mostly too high, which only just passes, but is no better than guessing one value for all. The 16 free-energy barriers to a first reaction on metals were 26% off, mostly too low, which misses (rev-vdW-DF2 was 26% off, mostly too low, and misses). The 14 free-energy barriers to a layer's decomposition on metals were 51% off, mostly too high, which misses, and is no better than guessing one value for all (rev-vdW-DF2 was 50% off, and misses). The worst was four times too high, in a perfect layer that left its fragments no free site, and 3 more layers gave no value. The 10 chances that a precursor reacts at a collision were 4.2 decades off, too high in 8, which misses, and is no better than guessing one value for all (rev-vdW-DF2 was 4.0 decades off, too high in 8, and misses). About half of those references are our estimates from the dose that saturates a face, whereas the calculation is for its best site. The 12 chances that H₂ or CH₄ reacts at a collision with a metal were 1.6 decades off, too high in 12, which passes (rev-vdW-DF2 was 1.0 decades off, too high in 10, and passes). The 43 full layers' densities were 27% off, which misses. On metals the outcome was right for 42 of 43 molecules that react on heating, and 18 of 27 that leave whole, which misses. Another 5 of its slowest cases hadn't ended. No rate was checked for a precursor of Mo, Ru or Hf, on a native oxide, or for any precursor on a layer.", "The layer is one packing in a small periodic cell, on an ideal slab, and a missing molecule repeats in every cell. A real layer has a range of gaps, and boundaries and dirt, and can spread aside to make room. A co-reactant can also change it, as by hydrolysing a silane's remaining ligands. So these numbers don't say whether a real film grows. No barrier in a layer has been checked against a measurement.", "Forty cases on layers were searched again, from another seed and with twice the effort. In r²SCAN+rVV10, 76 bound states moved by 0.06 eV on average (5% of the binding), and three were lower by 0.2 to 0.9 eV. 126 reactions' tops moved by 0.15 eV (13% of their mean distance from the gas's level): 12 were lower by 0.2 to 1.3 eV, and 14 higher by 0.2 to 1.0. So the fastest rate at 250 °C moved over a hundredfold on 17 of 75 faces. Both searches share their potentials and their rules for sites, and can miss the same path.", "Outside the rates, energies are electronic ones, extrapolated to no smearing, with no zero-point, thermal or entropy terms and no spin–orbit coupling. They hold for this slab and coverage, and the slab's size wasn't varied for this case.", "These are calculated steps on ideal slabs, and no forecast of whether or where a film grows, even where the methods agree. A rule that we built on such steps called 22 of 50 published cases of selective deposition rightly (44%), where always saying “no selectivity” gets 25.", "The SiO₂ slab isn't in its lowest form. The values here count from the slab as it was prepared, unless they say otherwise."], "doubts": ["This is one patch of 1.5 nm² of one glass, whose sites differ from each other and from other patches'. It has strained small rings, and hollows about 5 Å deep."], "on_the_full_layer": {"the_layer_alone": {"room_above_the_roomiest_site_Å": 3.2, "gap_eV": {"r²SCAN+rVV10": 5.7, "HSE06-D3(BJ)": 6.59}, "band_edges_from_the_vacuum_eV": {"r²SCAN+rVV10": {"highest_filled": -6.93, "lowest_empty": -1.22}, "HSE06-D3(BJ)": {"highest_filled": -7.57, "lowest_empty": -0.97}}, "dipole_e_Å": 0.06}, "binding": {"value": {"quantity": "adsorption energy of the whole precursor, which is negative where it binds", "eV": {"r²SCAN+rVV10": -0.55, "HSE06-D3(BJ)": -0.57, "optB88-vdW": -0.75, "rev-vdW-DF2": -0.44, "ωB97M-V": -0.64}, "agreement": "The slab's 5 methods with dispersion agree on the sign, and span 0.31 eV, or 56% of r²SCAN+rVV10's value."}, "held_by": "no bond or hydrogen bond, going by distances", "shortest_distances_Å": {"its O to the face's Si": 3.41}, "height_of_its_Ru_above_the_undisturbed_layer's_highest_heavy_atom_Å": 1.2, "bader_charge_of_the_bound_molecule_e": -0.02}, "reactions": [{"sort": "loss of its CO to the gas", "equation": "Ru(chd)(CO)₃ → Ru(chd)(CO)₂* + CO"}, {"sort": "addition of the face's O–H to its chd ligand and its Ru", "equation": "O–H* + Ru(chd)(CO)₃ → O–Ru(CO)₃(chd·H)*"}], "not_searched": ["No attack on the inhibitor was searched, since none of the usual sorts suits it and this precursor."], "rates": {"celsius": [150, 250, 350], "gas_pressure_Pa": 10, "log10_collisions_with_a_site_per_second": [4.2, 4.2, 4.1], "the_whole_molecule": {"vibrations": "estimated", "entropy_of_adsorption_J_per_mol_K_at_250_C_and_1_bar": -194, "desorption": {"log10_rate_constant_per_second": {"r²SCAN+rVV10": [12.8, "at once", "at once"], "rev-vdW-DF2": ["at once", "at once", "at once"], "optB88-vdW": [10.4, 11.9, 12.9], "HSE06-D3(BJ)": [12.6, "at once", "at once"], "ωB97M-V": [11.8, 13.0, "at once"]}}, "log10_share_of_sites_taken_if_it_did_not_react": {"r²SCAN+rVV10": [-8.6, -9.7, -10.4], "rev-vdW-DF2": [-9.9, -10.7, -11.2], "optB88-vdW": [-6.2, -7.8, -8.8], "HSE06-D3(BJ)": [-8.4, -9.5, -10.3], "ωB97M-V": [-7.6, -8.8, -9.7], "spread": [3.7, 2.9, 2.4]}}, "reactions": [{"equation": "Ru(chd)(CO)₃ → Ru(chd)(CO)₂* + CO"}, {"equation": "O–H* + Ru(chd)(CO)₃ → O–Ru(CO)₃(chd·H)*"}]}}, "on_the_layer_with_one_molecule_missing": {"the_layer_alone": {"room_above_the_roomiest_site_Å": 4.3, "gap_eV": {"r²SCAN+rVV10": 5.64, "HSE06-D3(BJ)": 6.53}, "band_edges_from_the_vacuum_eV": {"r²SCAN+rVV10": {"highest_filled": -7.07, "lowest_empty": -1.43}, "HSE06-D3(BJ)": {"highest_filled": -7.71, "lowest_empty": -1.18}}, "dipole_e_Å": -0.1}, "binding": {"value": {"quantity": "adsorption energy of the whole precursor, which is negative where it binds", "eV": {"r²SCAN+rVV10": -0.69, "HSE06-D3(BJ)": -0.73, "optB88-vdW": -0.9, "rev-vdW-DF2": -0.57, "ωB97M-V": -0.76}, "agreement": "The slab's 5 methods with dispersion agree on the sign, and span 0.33 eV, or 48% of r²SCAN+rVV10's value."}, "held_by": "no bond or hydrogen bond, going by distances", "shortest_distances_Å": {"its H to the face's O": 2.35}, "height_of_its_Ru_above_the_undisturbed_layer's_highest_heavy_atom_Å": 0.6, "bader_charge_of_the_bound_molecule_e": -0.01}, "reactions": [{"sort": "loss of its CO to the gas", "equation": "Ru(chd)(CO)₃ → Ru(chd)(CO)₂* + CO", "outcome": "DFT converged a saddle, which in the learned potential leads from the whole precursor to the products. On the way in between the inhibitors, the potential found no hump that lay above both its own top of the reaction and a level 1.1 eV under the gas.", "doubts": ["Some of these results are doubtful; see the notes after them."], "values": [{"quantity": "energy of the saddle, from the layer and the gas apart", "eV": {"r²SCAN+rVV10": 1.03, "HSE06-D3(BJ)": 0.98, "optB88-vdW": 0.73, "rev-vdW-DF2": 1.14, "ωB97M-V": 0.74}, "agreement": "The slab's 5 methods with dispersion agree on the sign, and span 0.41 eV, or 40% of r²SCAN+rVV10's value."}, {"quantity": "barrier, from the bound precursor to the saddle", "eV": {"r²SCAN+rVV10": 1.72, "HSE06-D3(BJ)": 1.71, "optB88-vdW": 1.63, "rev-vdW-DF2": 1.71, "ωB97M-V": 1.5}, "agreement": "The slab's 5 methods with dispersion span 0.22 eV, or 13% of r²SCAN+rVV10's value."}, {"quantity": "that top less the same reaction's on the clean face, each from its own reactants apart, in its own cell and at its own best site, which needn't be the same one", "eV": {"r²SCAN+rVV10": 0.16, "HSE06-D3(BJ)": 0.18, "optB88-vdW": 0.15, "rev-vdW-DF2": 0.15, "ωB97M-V": 0.15}, "agreement": "The slab's 5 methods with dispersion agree on the sign, and span 0.03 eV, or 19% of r²SCAN+rVV10's value."}, {"quantity": "reaction energy with all the products on the surface, from the layer and the gas apart", "eV": {"r²SCAN+rVV10": 0.88, "HSE06-D3(BJ)": 0.82, "optB88-vdW": 0.59, "rev-vdW-DF2": 1.01, "ωB97M-V": 0.53}, "agreement": "The slab's 5 methods with dispersion agree on the sign, and span 0.48 eV, or 55% of r²SCAN+rVV10's value."}, {"quantity": "reaction energy with its last product in the gas, from the layer and the gas apart", "eV": {"r²SCAN+rVV10": 1.11, "HSE06-D3(BJ)": 1.04, "optB88-vdW": 0.86, "rev-vdW-DF2": 1.19, "ωB97M-V": 0.76}, "agreement": "The slab's 5 methods with dispersion agree on the sign, and span 0.43 eV, or 39% of r²SCAN+rVV10's value."}], "states": [{"state": "the reaction's top", "energy_eV": 1.03, "lengths_Å": {"Ru138–O80": 2.95, "Ru138–C155": 3.11}, "height_of_its_Ru_above_the_undisturbed_layer's_highest_heavy_atom_Å": 0.0, "bonded_neighbours_Å": {"O80": "Si75 1.63, Si79 1.65", "Ru138": "C157 1.87, C153 1.88, C144 2.11, C143 2.17, C142 2.22, C141 2.27", "C155": "O156 1.13"}, "bader_charges_e": {"O80": -1.67, "Ru138": 0.79, "C155": 1.17}, "gap_eV": {"r²SCAN+rVV10": 2.58, "HSE06-D3(BJ)": 3.45}, "dipole_e_Å": -0.35}, {"state": "the products on the surface", "energy_eV": 0.88, "lengths_Å": {"Ru138–O80": 2.62, "Ru138–C155": 4.16}, "height_of_its_Ru_above_the_undisturbed_layer's_highest_heavy_atom_Å": -0.4, "bonded_neighbours_Å": {"O80": "Si75 1.64, Si79 1.66", "Ru138": "C157 1.87, C153 1.88, C144 2.11, C143 2.16, C142 2.21, C141 2.28", "C155": "O156 1.13"}, "bader_charges_e": {"O80": -1.67, "Ru138": 0.78, "C155": 1.2}, "gap_eV": {"r²SCAN+rVV10": 2.93, "HSE06-D3(BJ)": 3.8}, "dipole_e_Å": -0.34}, {"state": "the surface without what leaves", "energy_eV": 1.11, "lengths_Å": {"Ru138–O80": 2.63}, "height_of_its_Ru_above_the_undisturbed_layer's_highest_heavy_atom_Å": -0.4, "bonded_neighbours_Å": {"O80": "Si75 1.64, Si79 1.66", "Ru138": "C157 1.87, C153 1.88, C144 2.11, C143 2.16, C142 2.21, C141 2.28"}, "bader_charges_e": {"O80": -1.67, "Ru138": 0.78}, "gap_eV": {"r²SCAN+rVV10": 2.92, "HSE06-D3(BJ)": 3.8}, "dipole_e_Å": -0.36}], "positions_Å": {"the reaction's top": "Si75 1.13 8.46 14.36; Si79 -0.82 6.52 14.81; O80 0.14 7.71 15.42; Ru138 1.27 7.82 18.15; C139 3.05 6.45 20.12; C140 1.92 5.43 19.93; C141 1.25 5.60 18.58; C142 2.04 5.87 17.44; C143 3.10 6.79 17.58; C144 3.17 7.36 18.92; H145 4.01 5.95 20.30; H146 2.86 7.07 21.00; H147 2.31 4.41 20.01; H148 1.17 5.53 20.72; H149 0.35 5.01 18.41; H150 1.73 5.53 16.45; H151 3.72 7.10 16.75; H152 3.86 8.19 19.05; C153 0.29 8.29 19.67; O154 -0.16 8.53 20.71; C155 -1.67 6.82 17.94; O156 -2.31 6.35 18.74; C157 1.86 9.57 17.80; O158 2.33 10.62 17.69"}, "notes_on_the_results": {"doubts": ["Its product is a neutral RuC₈H₈O₂ with no bond to the face or the layer, which could desorb. That wasn't calculated, so its rate isn't that of anything's staying, and leaves out any escape before that product falls back."]}}, {"sort": "addition of the face's O–H to its chd ligand and its Ru", "equation": "O–H* + Ru(chd)(CO)₃ → O–Ru(CO)₃(chd·H)*", "outcome": "DFT converged a saddle, which in the learned potential leads from the whole precursor to the products. On the way in between the inhibitors, the potential found no hump that lay above both its own top of the reaction and a level 1.1 eV under the gas.", "values": [{"quantity": "energy of the saddle, from the layer and the gas apart", "eV": {"r²SCAN+rVV10": 1.2, "HSE06-D3(BJ)": 1.37, "optB88-vdW": 1.06, "rev-vdW-DF2": 1.42, "ωB97M-V": 1.17}, "agreement": "The slab's 5 methods with dispersion agree on the sign, and span 0.36 eV, or 30% of r²SCAN+rVV10's value."}, {"quantity": "barrier, from the bound precursor to the saddle", "eV": {"r²SCAN+rVV10": 1.89, "HSE06-D3(BJ)": 2.1, "optB88-vdW": 1.96, "rev-vdW-DF2": 2.0, "ωB97M-V": 1.93}, "agreement": "The slab's 5 methods with dispersion span 0.21 eV, or 11% of r²SCAN+rVV10's value."}, {"quantity": "that top less the same reaction's on the clean face, each from its own reactants apart, in its own cell and at its own best site, which needn't be the same one", "eV": {"r²SCAN+rVV10": 1.29, "HSE06-D3(BJ)": 1.5, "optB88-vdW": 1.41, "rev-vdW-DF2": 1.47, "ωB97M-V": 1.28}, "agreement": "The slab's 5 methods with dispersion agree on the sign, and span 0.22 eV, or 17% of r²SCAN+rVV10's value."}, {"quantity": "reaction energy with all the products on the surface, from the layer and the gas apart", "eV": {"r²SCAN+rVV10": -0.09, "HSE06-D3(BJ)": 0.11, "optB88-vdW": -0.24, "rev-vdW-DF2": 0.22, "ωB97M-V": -0.18}, "agreement": "The slab's 5 methods with dispersion disagree on the sign, and span 0.46 eV, about a value near zero."}], "states": [{"state": "the reaction's top", "energy_eV": 1.2, "lengths_Å": {"H98–C141": 1.25, "Ru138–O97": 2.81, "O97–H98": 1.45, "Ru138–C141": 2.46}, "height_of_its_Ru_above_the_undisturbed_layer's_highest_heavy_atom_Å": 0.2, "bonded_neighbours_Å": {"O97": "Si79 1.57", "H98": "C141 1.25", "Ru138": "C157 1.84, C155 1.95, C153 1.95, C142 2.18, C143 2.20, C144 2.24, C141 2.46", "C141": "H149 1.09, H98 1.25, C142 1.48, C140 1.53, Ru138 2.46"}, "bader_charges_e": {"O97": -1.51, "H98": 0.29, "Ru138": 0.97, "C141": -0.19}, "gap_eV": {"r²SCAN+rVV10": 3.09, "HSE06-D3(BJ)": 4.1}, "dipole_e_Å": 0.57}, {"state": "the products on the surface", "energy_eV": -0.09, "lengths_Å": {"H98–C141": 1.09, "Ru138–O97": 2.09, "O97–H98": 2.14, "Ru138–C141": 3.18}, "height_of_its_Ru_above_the_undisturbed_layer's_highest_heavy_atom_Å": -0.5, "bonded_neighbours_Å": {"O97": "Si79 1.58, Ru138 2.09", "H98": "C141 1.09", "Ru138": "C157 1.85, C153 1.91, C155 1.95, C143 2.23, C144 2.29, C142 2.37, O97 2.09", "C141": "H98 1.09, H149 1.10, C142 1.50, C140 1.53"}, "bader_charges_e": {"O97": -1.48, "H98": 0.07, "Ru138": 1.07, "C141": 0.06}, "gap_eV": {"r²SCAN+rVV10": 4.05, "HSE06-D3(BJ)": 4.97}, "dipole_e_Å": 0.3}]}], "not_searched": ["No attack on the inhibitor was searched, since none of the usual sorts suits it and this precursor."], "rates": {"celsius": [150, 250, 350], "gas_pressure_Pa": 10, "log10_collisions_with_a_site_per_second": [4.2, 4.2, 4.1], "the_whole_molecule": {"vibrations": "estimated", "entropy_of_adsorption_J_per_mol_K_at_250_C_and_1_bar": -194, "desorption": {"log10_prefactor_per_second_at_250_C": 18.1, "arrhenius_activation_energy_eV_at_250_C": {"r²SCAN+rVV10": 0.57, "optB88-vdW": 0.78, "HSE06-D3(BJ)": 0.62, "ωB97M-V": 0.64}, "log10_rate_constant_per_second": {"r²SCAN+rVV10": [11.2, 12.5, "at once"], "rev-vdW-DF2": [12.5, "at once", "at once"], "optB88-vdW": [8.7, 10.5, 11.7], "HSE06-D3(BJ)": [10.7, 12.1, 13.0], "ωB97M-V": [10.4, 11.8, 12.8], "spread": [3.8, null, null]}}, "log10_share_of_sites_taken_if_it_did_not_react": {"r²SCAN+rVV10": [-7.0, -8.4, -9.3], "rev-vdW-DF2": [-8.3, -9.5, -10.2], "optB88-vdW": [-4.5, -6.4, -7.6], "HSE06-D3(BJ)": [-6.5, -7.9, -8.9], "ωB97M-V": [-6.2, -7.7, -8.7], "spread": [3.8, 3.1, 2.6]}}, "reactions": [{"equation": "Ru(chd)(CO)₃ → Ru(chd)(CO)₂* + CO", "vibrations": "estimated", "over_its_transition_state_from_the_bound_molecule": {"log10_prefactor_per_second_at_250_C": 13.0, "arrhenius_activation_energy_eV_at_250_C": {"r²SCAN+rVV10": 1.69, "rev-vdW-DF2": 1.69, "optB88-vdW": 1.6, "HSE06-D3(BJ)": 1.68, "ωB97M-V": 1.48}, "log10_rate_constant_per_second": {"r²SCAN+rVV10": [-7.1, -3.3, -0.7], "rev-vdW-DF2": [-7.1, -3.2, -0.6], "optB88-vdW": [-6.0, -2.4, 0.1], "HSE06-D3(BJ)": [-7.0, -3.2, -0.6], "ωB97M-V": [-4.6, -1.2, 1.1], "spread": [2.5, 2.1, 1.8]}}, "log10_reverse_rate_constant_per_second": {"r²SCAN+rVV10": [9.3, 9.8, 10.1], "rev-vdW-DF2": [9.6, 10.0, 10.2], "optB88-vdW": [9.5, 9.9, 10.2], "HSE06-D3(BJ)": [9.3, 9.7, 10.0], "ωB97M-V": [8.5, 9.1, 9.5], "spread": [1.1, 0.9, 0.7]}, "desorption_of_its_by_product": {"log10_prefactor_per_second_at_250_C": 14.2, "arrhenius_activation_energy_eV_at_250_C": {"r²SCAN+rVV10": 0.19, "rev-vdW-DF2": 0.14, "optB88-vdW": 0.22, "HSE06-D3(BJ)": 0.18, "ωB97M-V": 0.19}, "log10_rate_constant_per_second": {"r²SCAN+rVV10": [12.0, 12.4, 12.7], "rev-vdW-DF2": [12.6, 12.9, "at once"], "optB88-vdW": [11.5, 12.1, 12.4], "HSE06-D3(BJ)": [12.1, 12.5, 12.8], "ωB97M-V": [11.9, 12.4, 12.7], "spread": [1.1, 0.8, null]}}, "log10_chance_that_a_colliding_molecule_reacts_before_it_leaves": {"r²SCAN+rVV10": [-18.3, -15.8, -14.1], "rev-vdW-DF2": [-19.6, -16.9, -14.9], "optB88-vdW": [-14.7, -12.9, -11.6], "HSE06-D3(BJ)": [-17.7, -15.3, -13.6], "ωB97M-V": [-14.9, -13.0, -11.7], "spread": [4.9, 4.0, 3.3]}, "log10_rate_per_site_per_second_if_it_were_the_only_reaction": {"r²SCAN+rVV10": [-14.1, -11.7, -10.0], "rev-vdW-DF2": [-15.4, -12.7, -10.8], "optB88-vdW": [-10.5, -8.8, -7.5], "HSE06-D3(BJ)": [-13.5, -11.1, -9.5], "ωB97M-V": [-10.7, -8.9, -7.6], "spread": [4.9, 3.9, 3.3]}}, {"equation": "O–H* + Ru(chd)(CO)₃ → O–Ru(CO)₃(chd·H)*", "note": "By r²SCAN+rVV10 at 250 °C its product mostly falls back, so its rate rests on the assumed further step, and would be higher if that is quicker.", "vibrations": "estimated", "over_its_transition_state_from_the_bound_molecule": {"log10_prefactor_per_second_at_250_C": 12.2, "log10_rate_constant_per_second": {"r²SCAN+rVV10": [-9.2, -5.1, -2.3], "rev-vdW-DF2": [-10.4, -6.1, -3.2], "optB88-vdW": [-10.0, -5.8, -2.9], "HSE06-D3(BJ)": [-11.7, -7.1, -4.0], "ωB97M-V": [-9.6, -5.5, -2.6], "spread": [2.5, 2.0, 1.7]}}, "log10_rate_per_site_per_second_if_it_were_the_only_reaction": {"r²SCAN+rVV10": [-16.2, -15.0, -14.9], "rev-vdW-DF2": [-19.0, -18.0, -17.5], "optB88-vdW": [-14.5, -13.5, -13.7], "HSE06-D3(BJ)": [-18.2, -16.8, -16.5], "ωB97M-V": [-15.8, -14.1, -14.1], "spread": [4.5, 4.5, 3.8]}}]}}, "run_times": ["annealing of the layer with the learned potential PET-MAD and D3(BJ), 2 runs (137 to 149 atoms): 374 to 556 s each on 16 vCPUs (AMD EPYC).", "search for the precursor's poses on the layer with the learned potential PET-MAD and D3(BJ), 2 runs (158 to 170 atoms): 848 to 1,044 s each on 16 vCPUs (AMD EPYC, Intel Xeon).", "search for the precursor's reaction in the layer with the learned potential PET-MAD and D3(BJ), 4 runs (158 to 170 atoms): 1,772 to 2,546 s each on 16 vCPUs (AMD EPYC, Intel Xeon).", "r²SCAN+rVV10 relaxation of a molecule in the DFT code, with the learned potential PET-MAD choosing the steps, 2 runs (2 to 21 atoms): 14 to 39 s each on 8 vCPUs (AMD EPYC).", "r²SCAN+rVV10 single point of a molecule in the DFT code, with a search for lower electronic states, 2 runs (2 to 21 atoms): 18 to 40 s each on 8 vCPUs (AMD EPYC).", "r²SCAN+rVV10 relaxation, with the learned potential PET-MAD choosing the steps, 18 runs (137 to 170 atoms): 31 to 208 s each on 16 vCPUs (AMD EPYC, Intel Xeon).", "anneals by molecular dynamics, and relaxations with a learned potential, and not DFT, 6 runs (158 to 170 atoms): 50 to 127 s each on one shared H100.", "r²SCAN+rVV10 single point, with a search for lower electronic states, 14 runs (137 to 170 atoms): 85 to 182 s each on 16 vCPUs (AMD EPYC, Intel Xeon).", "r²SCAN+rVV10 search for a saddle in the DFT code, with the learned potential PET-MAD choosing the steps, 4 runs (158 to 170 atoms): 158 to 674 s each on 16 vCPUs (AMD EPYC).", "r²SCAN+rVV10 held relaxation, with the learned potential PET-MAD choosing the steps (170 atoms): 109 s on 16 vCPUs (AMD EPYC).", "rev-vdW-DF2 single point, with a search for lower electronic states, 2 runs (137 to 149 atoms): 45 to 59 s each on 16 vCPUs (AMD EPYC).", "optB88-vdW single point, with a search for lower electronic states, 2 runs (137 to 149 atoms): 61 to 127 s each on 16 vCPUs (AMD EPYC, Intel Xeon).", "HSE06-D3(BJ) single point, with a search for lower electronic states, 2 runs (137 to 149 atoms): 14 to 22 s each on one H200.", "ωB97M-V single point, with a search for lower electronic states (149 atoms): 26 s on one H200.", "rev-vdW-DF2 single point of a molecule in the DFT code, with a search for lower electronic states, 2 runs (2 to 21 atoms): 12 to 34 s each on 8 vCPUs (AMD EPYC).", "optB88-vdW single point of a molecule in the DFT code, with a search for lower electronic states, 2 runs (2 to 21 atoms): 10 to 30 s each on 8 vCPUs (AMD EPYC).", "HSE06-D3(BJ) single point of a molecule in the DFT code, with a search for lower electronic states (21 atoms): 9 s on one H200.", "ωB97M-V single point of a molecule in the DFT code, with a search for lower electronic states (21 atoms): 17 s on one H200.", "HSE06-D3(BJ) single point of a molecule in the DFT code, with a search for lower electronic states (2 atoms): 11 s on 8 vCPUs (AMD EPYC).", "ωB97M-V single point of a molecule in the DFT code, with a search for lower electronic states (2 atoms): 28 s on 8 vCPUs (AMD EPYC).", "rev-vdW-DF2 single points on 5 structures in the DFT code, with a search for lower electronic states (170 atoms): 270 s on 16 vCPUs (AMD EPYC).", "optB88-vdW single points on 5 structures in the DFT code, with a search for lower electronic states (170 atoms): 313 s on 16 vCPUs (AMD EPYC).", "HSE06-D3(BJ) single points on 5 structures in the DFT code, with a search for lower electronic states (170 atoms): 67 s on one H100.", "ωB97M-V single points on 5 structures in the DFT code, with a search for lower electronic states (170 atoms): 226 s on one H100.", "ωB97M-V single point, with a search for lower electronic states (137 atoms): 30 s on one H100.", "rev-vdW-DF2 single points on 6 structures in the DFT code, with a search for lower electronic states (158 atoms): 524 s on 16 vCPUs (AMD EPYC).", "optB88-vdW single points on 6 structures in the DFT code, with a search for lower electronic states (158 atoms): 377 s on 16 vCPUs (AMD EPYC).", "HSE06-D3(BJ) single points on 6 structures in the DFT code, with a search for lower electronic states (158 atoms): 105 s on one H200.", "ωB97M-V single points on 6 structures in the DFT code, with a search for lower electronic states (158 atoms): 236 s on one H200."]}